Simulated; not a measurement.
{"formula": "SrZrO3", "space_group": "Pnma", "property": "large polarons", "method": {"name": "r²SCAN, by Fröhlich's model and Feynman's solution of it, from the band masses, the Born charges and the vibrations at Γ", "program": "dft", "known_error": "In our tests on six simple semiconductors and halides, the electrons' coupling lay within 20% of the value that follows from measurements in five (listed by Devreese, arXiv:cond-mat/0004497) and was half of it in CuCl (whose measured phonon we took from memory), and holes, edges of d or f bands and compounds of Pb, Bi or Po weren't tested."}, "notes": ["Masses are in electron masses, at the polar phonons' energy from each band edge, and α is the Fröhlich coupling. The model leaves out short-range forces, which can trap a carrier whatever its α.", "Here k is in the reciprocal vectors of the cell that is given.", "The remaining notes are on the crystal's structure and ground state.", "The gap in r²SCAN is typically 20 to 30% too narrow, by our tests."], "values": {"electron_frohlich_coupling": 2.57, "electron_polaron_binding_meV": 197, "electron_polaron_mass_m_e": 1.4, "hole_frohlich_coupling": null, "hole_polaron_binding_meV": null, "hole_polaron_mass_m_e": null, "mean_longitudinal_polar_phonon_meV": 74}, "structure": {"cell": {"a": 5.84, "b": 8.209, "c": 5.793}, "sites": [["Sr", "4c", 0.0306, 0.25, 0.4933], ["Zr", "4a", 0, 0, 0], ["O", "4c", 0.4812, 0.25, 0.5745], ["O", "8d", 0.2145, 0.5393, 0.7143]], "relaxed_in": "r²SCAN", "starting_structure": "a measured one from the Crystallography Open Database"}, "ground_state": {"method": "r²SCAN", "program": "dft", "energy_above_hull_meV_per_atom": 0, "magnetic_order": "none"}, "notes_on_the_results": {"notes": ["ε∞ is 4.25 and ε₀ is 35.6, and 1/ε∞ − 1/ε₀, as a mean over directions, is 0.207. The longitudinal polar modes that screen most lie between 49 and 88 meV.", "Electrons, at Γ: the conductivity mass is 0.81, and α uses ⟨√m⟩² = 0.81. Summed over the polar modes, α is 2.57, and with a mean phonon of 74 meV the length √(ħ/2mω) is 8.0 Å. The polaron is bound by 197 meV, and its mass is 1.4. By direction and band, the masses run from about 0.58 to 1.9 or more, so one mass stands for them only roughly.", "Holes, at a point near k = (0, 0.08, 0.12): the conductivity mass is 4.9, and α uses ⟨√m⟩² = 6.7. Summed over the polar modes, α is 7.42, and with a mean phonon of 74 meV the length √(ħ/2mω) is 2.8 Å. The polaron is bound by 646 meV, and its mass is 100. By direction and band, the masses run from about 3.4 to 13 or more, so one mass stands for them only roughly. The polaron's binding and mass are unsure, since so strongly coupled a carrier may well trap itself and hop, which a large polaron's model doesn't describe. The conductivity mass and the polaron's mass are unsure, since they depend on how the band is interpolated and averaged between the calculated directions. None of these numbers for the holes counts as a value, since in r²SCAN another valley at a point near k = (0.4, 0.12, 0.47), or a flat stretch of the band, lies within 0.05 eV of their edge, and the model leaves that out.", "Each band within 0.12 eV of an edge is calculated out to 0.4 Å⁻¹ from it, and interpolated smoothly between the calculated directions. The conductivity mass is from the carriers' mean squared speed in those bands, by Boltzmann's weights. Their kT is set to two fifths of the phonons' energy, so that a parabolic band's current would be carried at that energy.", "For the coupling and the range of masses, a band is taken as a parabola in each direction, which understates α and the polaron's mass where it flattens further out. Where it doesn't reach the phonons' energy, the parabola is fitted where it comes nearest to that, and is rough. In the coupling, a split-off band counts by its Boltzmann factor at 300 K, or is left out if it's over 0.04 eV away and flat in some direction. A polaron's mass is the conductivity mass times the factor that Feynman's whole solution gives for the ellipsoid that best fits its band."]}, "run_times": {"this_property": ["r²SCAN DFPT Γ-point phonons, permittivity and Born charges with their ground state (20 atoms, 36 k-points, 144-point k-mesh for the field's response in a reduced basis): 3.1 min on 16 vCPUs (AMD EPYC).", "r²SCAN single point with band energies, 2 runs (20 atoms, 36 k-points): 7 s (bands at 56 k-points) and 13 s (bands at 204 k-points) on 16 vCPUs (AMD EPYC).", "r²SCAN single point with band energies, 3 runs (20 atoms, 36 k-points): from 8 s (bands at 1 k-point) to 13 s (bands at 20 k-points) on 4 vCPUs (AMD EPYC), summing to 33 s.", "Together these used 58 vCPU-minutes."]}}